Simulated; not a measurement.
{"formula": "CuZn3InS5", "space_group": "P1", "property": "point defect", "of": {"defect": "In on Zn's site", "site": ["Zn", "1a", 0.0033, 0.2028, 0.4015]}, "method": {"name": "HSE06 supercell at one k-point, with the atoms held where r²SCAN left them after a search in PBEsol, and corrected for its size", "program": "VASP 6.6.1, with our DFT code for the band gap and the permittivities, and pydefect 0.10.1 for the correction"}, "notes": ["Only the nearest neighbours are listed, so longer bonds may be left out.", "A shallow level's depth isn't the hybrid's own, since the model takes its mass and permittivity from the study in r²SCAN.", "The remaining notes are on the crystal's structure and ground state.", "r²SCAN puts Cu's and Ag's filled d levels too high, so such a compound's gap is typically 0.6 to 1.1 eV too narrow, and can close."], "structure": {"cell": {"a": 6.321, "b": 6.658, "c": 10.172, "alpha": 109.11, "beta": 90.02, "gamma": 89.97}, "sites": [["Cu", "1a", 0, 0, 0], ["Cu", "1a", 0.4993, 0.8712, 0.3973], ["Zn", "1a", 0.0033, 0.2028, 0.4015], ["Zn", "1a", 0.4972, 0.265, 0.2067], ["Zn", "1a", 0.496, 0.4629, 0.5892], ["Zn", "1a", 0.4987, 0.6697, 0.0017], ["Zn", "1a", 0.9903, 0.4022, 0.7944], ["Zn", "1a", 0.9972, 0.7995, 0.598], ["In", "1a", 0.499, 0.0616, 0.7994], ["In", "1a", 0.9978, 0.5984, 0.1997], ["S", "1a", 0.3627, 0.9988, 0.0099], ["S", "1a", 0.3657, 0.4143, 0.7971], ["S", "1a", 0.3674, 0.7907, 0.5868], ["S", "1a", 0.3694, 0.1957, 0.3999], ["S", "1a", 0.3907, 0.6001, 0.2006], ["S", "1a", 0.8624, 0.88, 0.4077], ["S", "1a", 0.8675, 0.2478, 0.1984], ["S", "1a", 0.8677, 0.6714, 0.9895], ["S", "1a", 0.8672, 0.4698, 0.5974], ["S", "1a", 0.8913, 0.0678, 0.8014]], "relaxed_in": "r²SCAN", "starting_structure": "a calculated one from the Materials Project"}, "values": {"host_band_gap_eV": 2.18, "stable_charges": [1, 0], "transition_levels": [{"charges": "+1/0", "above_valence_band_eV": 2.14, "below_conduction_band_eV": 0.03, "kind": "shallow donor"}]}, "ground_state": {"method": "r²SCAN", "program": "our DFT code", "energy_above_hull_meV_per_atom": 11, "magnetic_order": "none"}, "notes_on_the_results": {"notes": ["Charges from +1 to −1 were calculated, in a supercell of 80 atoms whose images lie 12.0 Å apart. There, at one mean-value k-point, away from Γ, VASP relaxed 13 defect structures with PBEsol, and then, with r²SCAN, the best at each charge that the defect held. A relaxation stops, often at its first step in the second functional, once it is predicted to gain under 4 meV more in the first or 8 meV in the second, and that gain is counted. One that runs out of steps may have up to 50 meV left. The size correction (after Kumagai and Oba) uses a static permittivity of 8.9 to 9.6 by axis. Of three sites it is on the one that is lowest at a charge of +1, by 0.09 and 0.19 eV in PBEsol. Its other charges were started only there, and on another site its levels may differ. Of the six sites that Zn has, only three were calculated.", "VASP then ran HSE06 on five of the defect's structures and on the perfect cell, with the atoms held. Those are the states that were stable in r²SCAN or might become so, and the hybrid hasn't tested any other charge. The valence-band top is the perfect cell's highest level, moved by r²SCAN's step from its k-point to the true top, and the gap of 2.2 eV is HSE06's by our DFT code.", "As the Fermi level rises through the gap, the defect's charge goes from +1 to 0. (+1/0) is shallow: no deeper state of its electron was found, and a hydrogen-like model with a calculated band mass of 0.2 free-electron masses binds it by roughly 0.032 eV. No negative state was found to be stable in the gap (though the crossing (+1/−1) lies only 0.20 eV inside the conduction band).", "Counting from the valence-band top, the study from r²SCAN's energies, in the same gap, has (+1/0) shallow, about 0.032 eV from the conduction-band bottom by a hydrogen-like model.", "At a charge of +1, it has 4 S at 2.45 to 2.48 Å, where Zn had 4 S at 2.31 to 2.36 Å."], "on_the_method": {"known_error": "This sort of defect wasn't checked systematically, but donors' levels deeper than 0.1 eV were 0.3 eV from measured ones on average, and anion vacancies' 0.5 eV."}}, "run_times": {"this_property": ["Our DFT code, r²SCAN single point (20 atoms, 24 k-points): 15 s on 4 vCPUs (AMD EPYC 9R45).", "Our DFT code, HSE06 single point (20 atoms, 36 k-points): 3.3 min on 32 vCPUs (AMD EPYC).", "Our DFT code, r²SCAN single point with band energies (20 atoms, 75 k-points, bands at 4 k-points): 21 s on 16 vCPUs (AMD EPYC).", "Our DFT code, r²SCAN DFPT Γ-point phonons, permittivity and Born charges with their ground state (20 atoms, 60 k-points, further k-points of its own for the field's response): 7.4 min on 16 vCPUs (AMD EPYC).", "pydefect, finite-size charge corrections, 21 runs: 1 to 3 s each on 4 vCPUs, summing to 49 s.", "Its runs, timed or not, include those on the perfect crystal, and the semilocal search for the defect's structures."]}}